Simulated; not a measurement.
{"formula": "CoRh6Pd", "space_group": "C2/m", "property": "relaxed structure and formation energy", "method": {"name": "r²SCAN", "program": "dft", "known_error": "On magnetic metals in our tests, it missed measured formation enthalpies by 0.08 eV per atom and volumes by 2% on average. Its competing phases and elements may have used any of our builds. Put on one zero, their energies agreed within 0.13 meV per atom in nine of ten, but about one magnetic run in fifty ended in another state."}, "notes": ["A learned potential took the relaxation's first steps, and DFT finished it. No distortion of lower symmetry was looked for, except any that an order of spins or orbitals brings, so the crystal may be unstable against one.", "The hull is built from a list of measured and predicted phases of these elements, in the same method. Most of those were relaxed by a learned potential and then loosely by DFT, which in a few left the potential's cell as it was.", "In our tests the cohesive energies of 22 transition metals missed by 0.4 eV per atom on average, and a compound carries its elements' errors in proportion.", "The states at the Fermi level are averaged over about 0.1 eV.", "A label such as Rh1 counts that element's sites, in the structure's order.", "Our list of phases has no other structure of this formula, so none was compared.", "r²SCAN puts the magnetic metals Cr, Fe and Co too low in energy beside many of their compounds, so one that has been made can seem unstable, most of all where that element is among its competing phases. In our tests, the formation energies of CoSb, Co₂P, Zr₂Co, HfCo₂, FeGe, FeSi and Cr₃Si lay about 0.1 to 0.2 eV per atom above measured ones, but those of Pt's alloys with Cr or Fe (CrPt₃, FePt, FePt₃ and Fe₃Pt) lay about as far below.", "r²SCAN can give a metal moments that are too large, or that the real one lacks, and can choose the wrong order."], "caution": "Some of these results are doubtful; see the notes after them.", "values": {"formation_energy_eV_per_atom": 0.044, "energy_above_hull_meV_per_atom": 53, "cohesive_energy_eV_per_atom": 5.14, "band_gap_eV": 0.0, "states_at_fermi_level_per_eV_per_atom": 1.15, "unenhanced_sommerfeld_coefficient_mJ_per_K2_per_mol_of_atoms": 2.7, "density_g_per_cm3": 11.94, "volume_Å3_per_atom": 13.61, "magnetic_order": "antiferromagnetic", "kind_of_order_is_decided_in_this_method": false, "net_moment_μB_per_formula_unit": 0.0, "dimensions_of_bonding": 3, "is_polar": false, "nearest_neighbours_Å": {"Rh–Rh": 2.61, "Co–Rh": 2.63, "Rh–Pd": 2.69}, "neighbours": {"Co": "12 Rh (6 at 2.63, 2 at 2.66 and 4 at 2.67 Å) [cuboctahedron]", "Rh1": "1 Co at 2.63 Å, 8 Rh at 2.65 to 2.76 Å and 3 Pd (1 at 2.69 and 2 at 2.70 Å) [cuboctahedron]", "Rh2": "8 Rh at 2.61 to 2.70 Å, 3 Co (1 at 2.66 and 2 at 2.67 Å) and 1 Pd at 2.71 Å [cuboctahedron]", "Rh3": "8 Rh at 2.61 to 2.76 Å, 2 Co at 2.63 Å and 2 Pd at 2.73 Å [cuboctahedron]", "Pd": "12 Rh at 2.69 to 2.73 Å [cuboctahedron]"}, "shortest_distances_of_other_pairs_Å": {"Co–Pd": 3.79, "Co–Co": 3.79, "Pd–Pd": 3.79}, "lowest_mixture_of_other_formulas": [{"formula": "Rh", "share_of_atoms": 0.656}, {"formula": "Co7Rh6", "space_group": "R-3m", "share_of_atoms": 0.203, "formation_energy_eV_per_atom": -0.029, "structure_is_from": "our own calculations"}, {"formula": "CoPd8", "space_group": "I4/mmm", "share_of_atoms": 0.141, "formation_energy_eV_per_atom": -0.021, "structure_is_from": "OQMD"}], "energy_above_that_mixture_meV_per_atom": 53}, "structure": {"cell": {"a": 8.473, "b": 3.794, "c": 7.575, "beta": 116.56}, "sites": [["Co", "2a", 0, 0, 0], ["Rh", "4i", 0.2465, 0, 0.3672], ["Rh", "4i", 0.2517, 0, 0.8808], ["Rh", "4i", 0.4976, 0, 0.7576], ["Pd", "2c", 0, 0, 0.5]], "relaxed_in": "r²SCAN", "before_relaxation": {"source": "a calculated one from the Alexandria database", "space_group": "C2/m", "cell": {"a": 8.552, "b": 3.821, "c": 7.668, "beta": 116.63}, "sites": [["Co", "2a", 0, 0, 0], ["Rh", "4i", 0.2467, 0, 0.3678], ["Rh", "4i", 0.2528, 0, 0.8808], ["Rh", "4i", 0.4984, 0, 0.7567], ["Pd", "2c", 0, 0, 0.5]]}}, "notes_on_the_results": {"notes": ["The formation energy is relative to ferromagnetic fcc Co (lower in r²SCAN than its usual form), fcc Rh and fcc Pd (ferromagnetic in r²SCAN, unlike the real metal; the moments lower that metal by about 10 meV per Pd atom).", "The magnetic order is undecided, since the lowest states are too close to rank with confidence."]}, "run_times": {"relaxation_and_ground_state": ["The learned potential PET-OMat, first guess at the structure, which DFT may not use (8 atoms): 13 s on 4 vCPUs (AMD EPYC).", "r²SCAN single point, 2 runs (8 atoms): 15 s (98 k-points, spin-polarised) and 16 s (400 k-points, light settings) on 4 vCPUs (Intel Xeon).", "r²SCAN single point, 17 runs (spin-polarised): from 7 s (8 atoms, 400 k-points, light settings) to 1.7 min (32 atoms, 200 k-points, light settings) on 16 vCPUs, summing to 9.9 min.", "r²SCAN relaxation, 2 runs (spin-polarised): 21 s (8 atoms, 400 k-points, 5 steps) and 58 s (16 atoms, 507 k-points, 4 steps) on 16 vCPUs.", "r²SCAN single point with band energies (16 atoms, 507 k-points, bands at 315 k-points, spin-polarised): 2.3 min on 16 vCPUs (Intel Xeon).", "Together these used 3.7 vCPU-hours."]}}